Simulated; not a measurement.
{"formula": "LaNiGa11", "space_group": "C2/m", "property": "Bader charges", "method": {"name": "r²SCAN, with Bader's analysis of the density", "program": "our DFT code", "known_error": "In our tests on over 100 crystals, our DFT code's and VASP's mean charges of an element differed by 0.01 e in the median, and by about 0.3 e at most, in perchlorates, where our DFT code's match a calculation with all the electrons."}, "notes": ["Sites are numbered by element in the order of the structure's list, and are given only where an element's atoms differ by 0.05 e or more.", "A Bader charge is not an oxidation state: in a salt it's usually smaller, and in an alloy it also counts how the atoms share the space.", "Our own script averages the atoms' charges, and gives any maximum of the density on a bond between two like atoms of a non-metal or metalloid to those atoms.", "Electrons between the atoms, as in an electride, count as an atom's unless the density has a maximum there."], "structure": {"cell": {"a": 5.131, "b": 12.117, "c": 7.79, "beta": 106.62}, "sites": [["La", "2a", 0, 0, 0], ["Ni", "2d", 0, 0.5, 0.5], ["Ga", "2c", 0, 0, 0.5], ["Ga", "4e", 0.25, 0.25, 0], ["Ga", "8j", 0.1238, 0.3897, 0.2425], ["Ga", "8j", 0.2132, 0.1719, 0.3712]], "relaxed_in": "r²SCAN", "starting_structure": "a calculated one from the Alexandria database"}, "values": {"mean_charges_e": {"La": 1.47, "Ni": -0.39, "Ga": -0.1}, "charges_of_unlike_sites_e": {"Ga1": -0.08, "Ga2": -0.13, "Ga3": -0.17, "Ga4": -0.01}, "mean_basin_volumes_Å3": {"La": 23.4, "Ni": 13.9, "Ga": 17.7}}, "ground_state": {"method": "r²SCAN", "program": "our DFT code", "energy_above_hull_meV_per_atom": 145, "magnetic_order": "none"}, "run_times": {"this_property": ["Our DFT code, r²SCAN single point with Bader charges (13 atoms, 375 k-points): 40 s on 16 vCPUs (Intel Xeon)."]}}